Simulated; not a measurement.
{"series": "Ag through sheets with two chalcogen vacancies, one in each face and as close as they can be", "what_changes": "the sheet", "about": "These values are gathered from the members' own records, and the series may have further members that aren't given here. A pair of members is compared in the methods that have both. The methods disagree on it if two put it in opposite orders, each by more than any stated margin, and it's otherwise too close to tell if one is within that margin. Signs are counted likewise. A percentage is null where the mean size is within the margin. Agreement between methods doesn't show that they're right.", "quantities": [{"quantity": "the barrier for one neutral atom to pass through, from where it lands on the upper face (0 where it falls into the opening; a low one can hide a deep trap, as it leaves out the energy to get away), in eV", "methods_and_checks": ["Plane-wave PAW DFT in our DFT code, on a neutral, free-standing sheet. r²SCAN+rVV10 (in TaS₂ and NbS₂, rev-vdW-DF2) relaxed the minima and paths, which the learned potential PET-MAD-S 1.6 proposed, and the other functionals are single points at its structures. The barriers are unchecked, as we found no measured one for a metal's passage through a known opening. Against related measurements, mostly on supported sheets or bulk crystals, r²SCAN+rVV10 missed two of our marks. Taking a top under the free atom's energy plus 0.3 eV as passable, it gave 4 of 5 reported outcomes (3 of them inferred with DFT's help), but not the only one that was blocked, Au at bilayer silica. For K on graphene it gave a binding 46% (0.46 eV) stronger, and a height just over 7% lower, than those on graphite, against marks of 25% and 7%. It met our marks on 6 bond lengths in graphene's holes (1.2% off on average; 4 are EXAFS fits of N-doped carbon powders) and on adatoms' sites and magnetism (5 of 6 right, but not Co's site). The search can miss a lower path or minimum. A second one, with other random starts and twice the effort, moved 5 of 58 random cases' barriers by over 0.1 eV: one down by 0.4 eV (53%), and four up by 8 to 14%. Another learned potential led DFT to a barrier over 0.1 eV lower in 2 of 27 (by 4 to 5%), and to such a deeper minimum in 1 of 28 (by 7% of its binding). Cells about twice as large moved 10 barriers by 0.05 eV on average (1.5% of their mean, but 45% of the smallest), and their binding energies by up to 7%, though the cases that depend most on the k-mesh weren't among them. In 4 cases VASP, on the same structures, differed by up to 0.02 eV in the barrier (at most 8%) and up to 0.13 eV in the binding energy (29% of that one)."], "members": [{"member": "monolayer 1H-MoSe₂", "r²SCAN+rVV10": 2.69, "HSE06+rVV10": 2.25, "rev-vdW-DF2": 2.75, "RPBE": 3.05}, {"member": "monolayer 1H-MoS₂", "r²SCAN+rVV10": 4.27, "HSE06+rVV10": 4.0, "rev-vdW-DF2": 4.21, "RPBE": 4.63}, {"member": "monolayer 1H-TaS₂", "note": "In rev-vdW-DF2 the cell's moment is 1 μB at the upper landing and 0 at the top, so the barrier assumes that the spin changes freely on the way.", "rev-vdW-DF2": 1.68, "r²SCAN+rVV10": 1.75, "RPBE": 2.12}, {"member": "monolayer 1H-WSe₂", "r²SCAN+rVV10": 3.2, "HSE06+rVV10": 3.15, "rev-vdW-DF2": 3.21, "RPBE": 3.58}, {"member": "monolayer 1H-WS₂", "r²SCAN+rVV10": 5.05, "HSE06+rVV10": 5.0, "rev-vdW-DF2": 5.08, "RPBE": 5.55}, {"member": "monolayer 1T-HfSe₂", "note": "In r²SCAN+rVV10 the opening holds the atom 1.8 eV more tightly than the perfect sheet does, so getting away costs more than passing. ", "r²SCAN+rVV10": 1.03, "HSE06+rVV10": 1.07, "rev-vdW-DF2": 1.0, "RPBE": 1.25}, {"member": "monolayer 1T-HfS₂", "r²SCAN+rVV10": 1.56, "HSE06+rVV10": 1.63, "rev-vdW-DF2": 1.52, "RPBE": 1.84}, {"member": "monolayer 1T-PtS₂", "r²SCAN+rVV10": 1.85, "HSE06+rVV10": 2.0, "rev-vdW-DF2": 1.78, "RPBE": 1.77}, {"member": "monolayer 1T-SnS₂", "note": "From above the atom can stop at a height of 1.7 Å, but a way that never rises more than 0.1 eV above that leads on to a minimum that is 0.09 eV lower, in r²SCAN+rVV10 on the coarser k-mesh. So that minimum is taken as the landing.", "r²SCAN+rVV10": 0.75, "HSE06+rVV10": 0.63, "rev-vdW-DF2": 0.79, "RPBE": 0.72}, {"member": "monolayer 1T-TiS₂", "r²SCAN+rVV10": 1.2, "HSE06+rVV10": 1.21, "rev-vdW-DF2": 1.08, "RPBE": 1.26}, {"member": "monolayer 1T-ZrS₂", "r²SCAN+rVV10": 1.36, "HSE06+rVV10": 1.35, "rev-vdW-DF2": 1.3, "RPBE": 1.55}], "agreement": {"margin": 0.1, "all methods": {"on_each_member's_sign": {"agree": 11, "disagree": 0}, "on_each_pair's_order": {"agree": 52, "disagree": 0, "too_close_to_tell": 3}}, "rev-vdW-DF2 against r²SCAN+rVV10": {"on_each_member's_sign": {"agree": 11, "disagree": 0}, "on_each_pair's_order": {"agree": 53, "disagree": 0, "too_close_to_tell": 2}, "mean_difference": -0.0282, "mean_absolute_difference_as_percent_of_the_mean_size": 2.4, "mean_absolute_difference_in_changes_between_members_as_percent_of_their_mean_size": 4.2}, "RPBE against r²SCAN+rVV10": {"on_each_member's_sign": {"agree": 11, "disagree": 0}, "on_each_pair's_order": {"agree": 52, "disagree": 0, "too_close_to_tell": 3}, "mean_difference": 0.237, "mean_absolute_difference_as_percent_of_the_mean_size": 11.5, "mean_absolute_difference_in_changes_between_members_as_percent_of_their_mean_size": 13.7}, "HSE06+rVV10 against r²SCAN+rVV10": {"on_each_member's_sign": {"agree": 10, "disagree": 0}, "on_each_pair's_order": {"agree": 45, "disagree": 0}, "mean_difference": -0.067, "mean_absolute_difference_as_percent_of_the_mean_size": 5.3, "mean_absolute_difference_in_changes_between_members_as_percent_of_their_mean_size": 11.5}}}, {"quantity": "the atom's binding energy in the deepest minimum that was found at the opening with the sheet's atoms in their places, from the free atom (positive where it binds), in eV", "methods_and_checks": ["Plane-wave PAW DFT in our DFT code, on a neutral, free-standing sheet. r²SCAN+rVV10 (in TaS₂ and NbS₂, rev-vdW-DF2) relaxed the minima and paths, which the learned potential PET-MAD-S 1.6 proposed, and the other functionals are single points at its structures. The barriers are unchecked, as we found no measured one for a metal's passage through a known opening. Against related measurements, mostly on supported sheets or bulk crystals, r²SCAN+rVV10 missed two of our marks. Taking a top under the free atom's energy plus 0.3 eV as passable, it gave 4 of 5 reported outcomes (3 of them inferred with DFT's help), but not the only one that was blocked, Au at bilayer silica. For K on graphene it gave a binding 46% (0.46 eV) stronger, and a height just over 7% lower, than those on graphite, against marks of 25% and 7%. It met our marks on 6 bond lengths in graphene's holes (1.2% off on average; 4 are EXAFS fits of N-doped carbon powders) and on adatoms' sites and magnetism (5 of 6 right, but not Co's site). The search can miss a lower path or minimum. A second one, with other random starts and twice the effort, moved 5 of 58 random cases' barriers by over 0.1 eV: one down by 0.4 eV (53%), and four up by 8 to 14%. Another learned potential led DFT to a barrier over 0.1 eV lower in 2 of 27 (by 4 to 5%), and to such a deeper minimum in 1 of 28 (by 7% of its binding). Cells about twice as large moved 10 barriers by 0.05 eV on average (1.5% of their mean, but 45% of the smallest), and their binding energies by up to 7%, though the cases that depend most on the k-mesh weren't among them. In 4 cases VASP, on the same structures, differed by up to 0.02 eV in the barrier (at most 8%) and up to 0.13 eV in the binding energy (29% of that one)."], "members": [{"member": "monolayer 1H-MoSe₂", "r²SCAN+rVV10": 2.5, "HSE06+rVV10": 2.56, "rev-vdW-DF2": 2.09, "RPBE": 1.33}, {"member": "monolayer 1H-MoS₂", "r²SCAN+rVV10": 2.54, "HSE06+rVV10": 2.6, "rev-vdW-DF2": 2.13, "RPBE": 1.37}, {"member": "monolayer 1H-TaS₂", "rev-vdW-DF2": 2.88, "r²SCAN+rVV10": 3.26, "RPBE": 2.15}, {"member": "monolayer 1H-WSe₂", "r²SCAN+rVV10": 2.24, "HSE06+rVV10": 2.24, "rev-vdW-DF2": 1.86, "RPBE": 1.09}, {"member": "monolayer 1H-WS₂", "r²SCAN+rVV10": 2.26, "HSE06+rVV10": 2.26, "rev-vdW-DF2": 1.88, "RPBE": 1.11}, {"member": "monolayer 1T-HfSe₂", "r²SCAN+rVV10": 3.25, "HSE06+rVV10": 3.05, "rev-vdW-DF2": 3.04, "RPBE": 2.27}, {"member": "monolayer 1T-HfS₂", "r²SCAN+rVV10": 3.13, "HSE06+rVV10": 2.94, "rev-vdW-DF2": 2.93, "RPBE": 2.14}, {"member": "monolayer 1T-PtS₂", "r²SCAN+rVV10": 3.14, "HSE06+rVV10": 3.12, "rev-vdW-DF2": 2.59, "RPBE": 1.78}, {"member": "monolayer 1T-SnS₂", "r²SCAN+rVV10": 2.24, "HSE06+rVV10": 1.95, "rev-vdW-DF2": 1.93, "RPBE": 1.14}, {"member": "monolayer 1T-TiS₂", "r²SCAN+rVV10": 2.45, "HSE06+rVV10": 2.31, "rev-vdW-DF2": 2.22, "RPBE": 1.42}, {"member": "monolayer 1T-ZrS₂", "r²SCAN+rVV10": 2.94, "HSE06+rVV10": 2.78, "rev-vdW-DF2": 2.76, "RPBE": 2.0}], "agreement": {"margin": 0.1, "all methods": {"on_each_member's_sign": {"agree": 11, "disagree": 0}, "on_each_pair's_order": {"agree": 42, "disagree": 3, "too_close_to_tell": 10}}, "rev-vdW-DF2 against r²SCAN+rVV10": {"on_each_member's_sign": {"agree": 11, "disagree": 0}, "on_each_pair's_order": {"agree": 45, "disagree": 1, "too_close_to_tell": 9}, "mean_difference": -0.331, "mean_absolute_difference_as_percent_of_the_mean_size": 12.2, "mean_absolute_difference_in_changes_between_members_as_percent_of_their_mean_size": 27.0}, "RPBE against r²SCAN+rVV10": {"on_each_member's_sign": {"agree": 11, "disagree": 0}, "on_each_pair's_order": {"agree": 45, "disagree": 1, "too_close_to_tell": 9}, "mean_difference": -1.1, "mean_absolute_difference_as_percent_of_the_mean_size": 40.6, "mean_absolute_difference_in_changes_between_members_as_percent_of_their_mean_size": 27.2}, "HSE06+rVV10 against r²SCAN+rVV10": {"on_each_member's_sign": {"agree": 10, "disagree": 0}, "on_each_pair's_order": {"agree": 35, "disagree": 0, "too_close_to_tell": 10}, "mean_difference": -0.088, "mean_absolute_difference_as_percent_of_the_mean_size": 4.2, "mean_absolute_difference_in_changes_between_members_as_percent_of_their_mean_size": 30.7}}}]}